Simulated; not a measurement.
{"step": "Ir(C2H4)2(acac)* → Ir(C2H4)2* + acac*", "covered_by": "acac*, 3 in the cell, or 1.6 a nm²", "abbreviations": {"acac": "acetylacetonate, C5H7O2"}, "face": "Ir(211)", "about": "Part of a network of reactions for the thermal atomic layer deposition of Ir on itself. The slab was cut from the crystal at rev-vdW-DF2's lattice (a = 3.859 Å), and is 8.5 Å thick, with its lowest 50% of atoms held. It has (111) terraces three atoms wide, between (100) steps. In rev-vdW-DF2's tests of this slab with Cl, CO and an adatom, a finer k-mesh than the energies' moved an energy of adsorption by up to 0.008 eV (0.4%), a wider cell (where the site was the same) by 0.009 eV (0.5%), and more held layers by 0.02 eV (1.2%), where the percentages are of those energies' mean size.", "method": "Plane-wave PAW DFT in our DFT code. rev-vdW-DF2 made the structures and vibrations, from starts that learned potentials proposed, and r²SCAN+rVV10, optB88-vdW and RPBE are single points on those structures. optB88-vdW is close kin to rev-vdW-DF2, so their agreement shows little. RPBE has no dispersion, so it binds large fragments too weakly, to the slab and to each other. A star marks what is adsorbed. Energies are electronic, with no zero-point energy unless they say so. PET-MAD ran with D3 dispersion. The slab is Ir120, with its lowest 60 atoms held, in a cell of 1.82 nm² by 27.5 Å, with a dipole correction. Its k-mesh is 2×2 shifted for structures and 2×2 shifted for energies, which are extrapolated from a Gaussian smearing of 0.2 eV. Each energy had a search for lower electronic states. rev-vdW-DF2's also tested for a magnet, and the other methods have spin only where it found one. In a bond or a structure the slab's atoms are marked (s) and the layer's (l), and z is from the slab's highest atom under the layer alone. Atoms count as bonded within 1.22 times the sum of their covalent radii plus 0.1 Å, and hollows of different stacking aren't told apart. Wavenumbers are with the slab held still, so by the reduced mass the stretch of a bond to one of its atoms is too low, by up to about half where that atom is much the lighter. The layer is held still too, so the stretch of a heavy atom's bond to one of its light atoms can be several times too low. The layer's copies are spectators, and whatever the equation names is added to them. Every structure has that same count, which stay whole on the slab but are arranged anew, and its energy is taken against the layer alone, as its own search arranged it, which needn't be the lowest way. What is added can squeeze the spectators into the rest of a small cell, which can cost more than on a wide face at this coverage. Only a metal atom that is added, bare or in a complex, may bond to spectators, and not if one of its ligands is their like. Any other bond to one counts as another species, and so as another step. Whether such a layer would form, or last at a process's temperature, isn't tested here. Each reactant and product is at its lowest found, in a cell of its own with the whole layer. But Ir(C2H4)2(acac)* was sought by landing the free molecule, so a lower form may lie behind a barrier. A path may pass through such a form, and the values still count from the given one.", "the_layer_alone_in_rev-vdW-DF2": {"copies_by_their_bonds": {"C to 1 Ir (×2); O to 1 Ir (×2)": 2, "C to 1 Ir (×3); O to 1 Ir (×2)": 1}}, "search": "The learned potential PET-MAD began 32 scans, tried tops in 96 further arrangements of the spectators, and refined the lowest. DFT tried 1 of its lowest paths, and a lower one may exist. Moves between sites, of the spectators too, are taken to be faster than the step.", "known_errors": ["Against 15 barriers of small molecules on Ru, Rh, Ir and NiAl, derived from measurements (three are those of functionals that match molecular beams, one of them RPBE), the mean absolute error was 0.41 eV (46% of the mean size) in rev-vdW-DF2, 0.50 (55%) in r²SCAN+rVV10, 0.35 (39%) in optB88-vdW and 0.16 (18%) in RPBE. On average rev-vdW-DF2 put the 7 from the gas 0.56 eV (77%) too low, the 5 splittings on the surface 0.29 eV (31%) too low and the 3 recombinations 0.28 eV (22%) too high. In rev-vdW-DF2, 29 differences between them of over 0.2 eV (0.87 on average) were 58% off, and 86% had the right sign. So rev-vdW-DF2 missed our pass mark (0.2 eV and 25%, with differences under 50% off and 85% right in sign). RPBE met it. Trends between faces are barely tested. No measured case had a halogen, a precursor or a large ligand, or was on Mo or a silicide.", "In all 26 whole reactions that were checked against tabulated enthalpies (of metal halides, carbonyls and RuO₄), all four methods put the way from the gaseous precursor to the film too far uphill, by a mean 1.6 to 1.9 eV a molecule (47% to 57% of the mean size). Their spread doesn't show this error, and how it's shared among the steps is unknown.", "That check is of clean faces. Among spectators only two values were checked, water's binding among O on Ru and CO's barrier to burning among O on Rh (with 0.44 of a layer, against the measured 0.5), and the mean absolute error was 0.18 eV (20% of the mean size) in rev-vdW-DF2, 0.33 (37%) in r²SCAN+rVV10, 0.18 (21%) in optB88-vdW and 0.27 (30%) in RPBE. These are too few for a pass.", "A lower arrangement may exist. A fragment that is no step's reactant has seldom had such a start.", "Of 161 random states and tops on covered faces, a search twice as long from another seed found one lower by over 0.1 eV for 29 (18%), by 1.12 eV at most, and only a higher one for 25. It found one for 1 of the 2 that had none.", "In 14 random cases with no spin in the narrower cells, VASP's r²SCAN+rVV10 gave the saddles' heights over their two ends within 0.008 eV of this program's on average (1.0% of their mean size), and 0.04 eV at worst."], "outcome": "The top is a saddle that was converged on DFT's forces, with a negative curvature along its mode. DFT relaxations from its two sides gave the structures before and after it. Those could stop at 0.05 eV/Å, so either may be a shelf and no true minimum. It's the highest point of a path of several stages, not all of which DFT followed. The reactants are still whole on both sides of this saddle, so it only changes how they're bound. A further search went on from there towards the products, and its top lies 0.01 eV lower in rev-vdW-DF2.", "top_above_the_reactants_eV": {"covered": {"rev-vdW-DF2": 0.26, "r²SCAN+rVV10": 0.12, "optB88-vdW": 0.38, "RPBE": 0.77, "range": "0.65 eV, 170% of their mean size (0.26 eV without RPBE)"}}, "top_above_the_free_molecule_eV": {"covered": {"rev-vdW-DF2": -2.06, "r²SCAN+rVV10": -2.62, "optB88-vdW": -2.22, "RPBE": 1.03, "range": "3.65 eV, 184% of their mean size (0.56 eV without RPBE)", "signs": "differ, but only by RPBE's"}, "clean": {"rev-vdW-DF2": -3.16, "r²SCAN+rVV10": -3.75, "optB88-vdW": -3.17, "RPBE": -0.71}}, "rise_of_the_top_from_the_clean_face_eV": {"rev-vdW-DF2": 1.1, "r²SCAN+rVV10": 1.13, "optB88-vdW": 0.95, "RPBE": 1.74, "range": "0.79 eV, 64% of their mean size (0.18 eV without RPBE)", "signs": "agree"}, "entrance": "PET-MAD pressed the molecule through the layer onto the slab and lifted it off in several ways, and DFT relaxed only the highest point of the lowest one or two, with the height of its centre held and springs that keep its bonds from stretching far, which can raise it. A point whose layer then moved by over 0.8 Å is passed over, so the easiest way in may be lower. It lay 4.2 Å from the slab, and at -0.35 eV against the free molecule in rev-vdW-DF2. So no clear barrier over the gas was seen, but the potential may hide one further in. The layer moved by up to 0.7 Å in that relaxation, so a point further in may lie higher.", "rates": {"about": "By transition-state theory, at kT/h over the highest in free energy of the top and the two sides, with no tunnelling, diffusion or count of equivalent paths. Where two fragments meet, a constant is per site, and is to be multiplied by both coverages. The adsorbate's atoms vibrate harmonically on a rigid slab, with imaginary modes and those under 50 cm⁻¹ raised to that, which understates the entropy of what is loosely bound. They leave out the layer's own vibrations and the entropy of its arrangements. The products apart have no energy here, so no rise to them is counted.", "°C": [200, 300, 400], "forward": {"rev-vdW-DF2_zero_point_change_to_the_top_eV": -0.04, "rev-vdW-DF2_prefactor_over_the_top_at_300_°C_per_s": "1.1e+11", "log10_rate_constant_per_s": {"rev-vdW-DF2": [8.6, 9.0, 9.3], "r²SCAN+rVV10": [10.2, 10.3, 10.4], "optB88-vdW": [7.4, 8.0, 8.5], "RPBE": [3.3, 4.6, 5.6], "range": [6.9, 5.7, 4.8], "range_without_RPBE": [2.8, 2.3, 1.9]}}, "from_the_gas": {"about": "Of an ideal gas that is trapped at every collision, and then either leaves or takes this step, on 15 sites a nm². It assumes a free way to where the path begins, which may be a ready hole in the layer, so the real chance may be orders of magnitude lower.", "collisions_per_site_and_s_at_10_Pa": [4300.0, 3900.0, 3600.0], "log10_chance_per_collision_if_the_way_in_is_free": {"rev-vdW-DF2": [0.0, 0.0, 0.0], "r²SCAN+rVV10": [0.0, 0.0, 0.0], "optB88-vdW": [0.0, 0.0, 0.0], "RPBE": [-18.9, -16.9, -15.4], "range": [18.9, 16.9, 15.4], "range_without_RPBE": [0.0, 0.0, 0.0]}}}, "in_rev-vdW-DF2": {"apart": {"Ir(C2H4)2(acac)*": "Ir to 2 Ir"}, "along_the_path": {"before": {"eV_against_the_top_on_the_structures_mesh": -0.25, "parting_Ir1–O27_Å": 2.18, "bonded": "Ir to 2 Ir; C to 1 Ir (×2); O to 1 Ir"}, "top": {"eV_against_the_top_on_the_structures_mesh": 0.0, "parting_Ir1–O27_Å": 2.25, "bonded": "Ir to 3 Ir; C to 1 Ir (×2); O to 1 Ir"}, "after": {"eV_against_the_top_on_the_structures_mesh": -0.15, "parting_Ir1–O27_Å": 2.32, "bonded": "Ir to 3 Ir; C to 1 Ir (×2); O to 1 Ir"}}, "at_the_top": {"bonds_to_the_slab_Å": {"Ir1–Ir(s)": [2.67, 2.68, 3.06], "C18–Ir(s)": [2.2], "O19–Ir(s)": [2.02], "C20–Ir(s)": [2.18]}, "own_bonds_Å": {"Ir1–C2": 2.11, "Ir1–C5": 2.15, "C2–C5": 1.44, "Ir1–C8": 2.15, "Ir1–C11": 2.14, "C8–C11": 1.42, "C14–C18": 1.5, "C18–O19": 1.37, "C18–C20": 1.45, "C20–C22": 1.46, "C22–C23": 1.51, "Ir1–O27": 2.25, "C22–O27": 1.26}, "bader_charge_e": -0.17, "bader_charges_e": {"Ir1": 0.57, "C2": -0.08, "C5": -0.09, "C8": -0.09, "C11": -0.08, "C14": 0.04, "C18": 0.49, "O19": -0.98, "C20": -0.13, "C22": 0.84, "C23": -0.01, "O27": -1.11}, "work_function_eV": {"the_layer_alone": 4.23, "with_it": 3.72}, "wavenumbers_cm-1": "78i 59 76 86 95 106 120 130 141 150 156 168 169 192 204 245 248 300 336 348 383 413 422 426 478 502 509 559 596 624 764 769 794 808 815 848 872 881 891 952 974 977 979 986 991 1009 1011 1130 1153 1178 1179 1182 1195 1245 1329 1351 1394 1406 1410 1415 1419 1420 1427 1454 1471 1494 2892 2928 2989 2990 2995 3010 3011 3043 3048 3055 3061 3075 3083 3106 3123", "to_the_nearest_spectators_Å": ["H3–H(l) 1.82", "O27–H(l) 2.41", "C14–O(l) 2.97"], "structure_Å": "Ir1 0.00 0.00 2.06; C2 1.76 -0.71 2.99; H3 1.71 -1.74 3.35; H4 2.65 -0.49 2.40; C5 1.19 0.32 3.81; H6 1.63 1.32 3.77; H7 0.73 0.07 4.77; C8 -1.12 -1.07 3.55; H9 -1.94 -0.45 3.91; H10 -0.49 -1.50 4.33; C11 -1.22 -1.75 2.30; H12 -0.66 -2.67 2.13; H13 -2.14 -1.68 1.71; C14 2.15 4.22 2.43; H15 2.34 3.92 3.48; H16 1.89 5.29 2.40; H17 3.07 4.07 1.85; C18 1.04 3.39 1.87; O19 1.40 2.08 1.73; C20 -0.34 3.77 2.12; H21 -0.47 4.78 2.52; C22 -1.47 2.90 2.39; C23 -2.79 3.59 2.68; H24 -3.52 3.31 1.90; H25 -3.18 3.25 3.65; H26 -2.69 4.69 2.68; O27 -1.48 1.64 2.45; Ir(s) -1.20 -0.28 -0.74; Ir(s) 0.70 1.46 -0.07; Ir(s) 1.18 -1.21 -0.02; Ir(s) 0.10 4.09 0.01; H(l) 1.46 -3.43 2.72; H(l) -3.31 0.16 1.95; O(l) 3.77 6.47 1.35"}}, "notes": ["Where a top lies below the reactants or the products, the barrier is only the rise to the higher of those.", "In RPBE the reactant lies above the free molecule at this structure, so barriers and rates from that state mean little there."], "doubts": ["Some of these results are doubtful; see the notes after them."], "notes_on_the_results": {"doubts": ["On PET-MAD 16 of 112 starts of Ir(C2H4)2(acac)* on the clean face broke up, so it may split as it lands. Its state is only the lowest that stayed whole."]}, "run_times": ["a search for a fragment's layers with the learned potential PET-MAD (260 atoms): 10,130 s on 16 vCPUs (AMD EPYC).", "anneals by molecular dynamics, and relaxations with a learned potential, and not DFT (162 atoms): 131 s on one shared H100.", "relaxations with a learned potential, and not DFT (162 atoms): 2 s on one shared H100.", "rev-vdW-DF2 relaxation of a slab in our DFT code, 5 runs (162 atoms): 847 to 1,694 s each on 16 vCPUs (AMD EPYC, Intel Xeon).", "rev-vdW-DF2 single point on a slab in our DFT code, with a search for lower electronic states, 4 runs (162 to 189 atoms): 196 to 1,807 s each on 16 vCPUs (AMD EPYC, Intel Xeon).", "a search for a fragment's poses with the learned potential PET-MAD (147 atoms): 2,318 s on 16 vCPUs (AMD EPYC).", "a search for a step's saddles with the learned potential PET-MAD, 3 runs (147 to 189 atoms): 3,920 to 7,419 s each on 16 vCPUs (AMD EPYC, Intel Xeon).", "a search for a fragment's poses among spectators with the learned potential PET-MAD (189 atoms): 4,434 s on 16 vCPUs (Intel Xeon).", "rev-vdW-DF2 search for a saddle and its ends in our DFT code, with the learned potential PET-MAD choosing the steps, 3 runs (189 atoms): 2,049 to 3,466 s each on 16 vCPUs (AMD EPYC, Intel Xeon).", "r²SCAN+rVV10 single point on a slab in our DFT code, with a search for lower electronic states, 2 runs (162 to 189 atoms): 373 to 614 s each on 16 vCPUs (AMD EPYC, Intel Xeon).", "optB88-vdW single point on a slab in our DFT code, with a search for lower electronic states, 2 runs (162 to 189 atoms): 160 to 388 s each on 16 vCPUs (AMD EPYC, Intel Xeon).", "RPBE single point on a slab in our DFT code, with a search for lower electronic states, 2 runs (162 to 189 atoms): 88 to 128 s each on 16 vCPUs (AMD EPYC, Intel Xeon).", "rev-vdW-DF2 force constants of an adsorbate by finite differences in our DFT code, 5 runs (189 atoms): 2,515 to 6,212 s each on 16 vCPUs (Intel Xeon)."]}